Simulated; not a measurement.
{"formula": "Ta4Ru5Sn", "space_group": "P4/mmm", "property": "magnetic ground state among collinear orders", "method": {"name": "r²SCAN", "program": "dft", "known_error": "On metals with no moment on V to Ni or in an f shell in our tests, it told rightly whether a magnet has a net moment or is an antiferromagnet in 4 of 7, gave moments to 7 of 18 that have no magnetic order, and made weak magnets' moments several times too large. Its competing phases and elements may have used any of our builds. Put on one zero, their energies agreed within 0.13 meV per atom in nine of ten, but about one magnetic run in fifty ended in another state."}, "notes": ["The moments are spins alone, and a site's is that within a sphere whose radius is about 0.4 of its atom's shortest bond.", "A label such as Ta1 counts that element's sites, in the structure's order.", "The values with spin–orbit coupling rest on a further run, with no atom moved and the spins started along c. All the others leave it out.", "The polarisation is averaged over about 0.1 eV.", "The magnetic orders were compared without spin–orbit coupling, which is strong on Ru, and can change which is lowest."], "caution": "Some of these results are doubtful; see the notes after them.", "structure": {"cell": {"a": 3.212, "c": 15.42}, "sites": [["Ta", "2g", 0, 0, 0.0995], ["Ta", "2g", 0, 0, 0.298], ["Ru", "1c", 0.5, 0.5, 0], ["Ru", "2h", 0.5, 0.5, 0.1989], ["Ru", "2h", 0.5, 0.5, 0.3959], ["Sn", "1b", 0, 0, 0.5]], "relaxed_in": "r²SCAN", "starting_structure": "a calculated one from the Alexandria database"}, "values": {"magnetic_order": "ferromagnetic", "kind_of_order_is_decided_in_this_method": false, "net_moment_μB_per_formula_unit": 2.36, "magnetisation_T": 0.17, "site_moments_μB": {"Ta1": 0.06, "Ta2": 0.05, "Ru1": 0.47, "Ru2": 0.48, "Ru3": 0.37}, "spin_polarisation_at_fermi_level_percent": 58, "with_spin_orbit": {"sizes_of_spin_moments_μB": {"Ru": {"from": 0.34, "to": 0.48}}, "net_spin_moment_μB_per_formula_unit": 2.35}, "without_it_on_the_same_k_points": {"sizes_of_spin_moments_μB": {"Ru": {"from": 0.34, "to": 0.49}}, "net_spin_moment_μB_per_formula_unit": 2.36}, "list_of_orders": [{"order": "parallel spins", "energy_meV_per_magnetic_atom": 0}, {"order": "spins opposed in none of the Ru2–Ru3 pairs at 3.05 Å, all of the Ru1–Ru2 pairs at 3.07 Å, none of the Ru3–Ru3 pairs at 3.21 Å and all of the Ru1–Ru3 pairs at 6.12 Å", "energy_meV_per_magnetic_atom": 4.0}, {"order": "spins opposed in none of the Ru2–Ru3 pairs at 3.05 Å, none of the Ru1–Ru2 pairs at 3.07 Å, 1/5 of the Ru3–Ru3 pairs at 3.21 Å and none of the Ru1–Ru3 pairs at 6.12 Å", "energy_meV_per_magnetic_atom": 4.3}, {"order": "spins opposed in all of the Ru2–Ru3 pairs at 3.05 Å, none of the Ru1–Ru2 pairs at 3.07 Å, none of the Ru3–Ru3 pairs at 3.21 Å and all of the Ru1–Ru3 pairs at 6.12 Å", "energy_meV_per_magnetic_atom": 4.8}]}, "ground_state": {"method": "r²SCAN", "program": "dft", "energy_above_hull_meV_per_atom": 105}, "notes_on_the_results": {"notes": ["By their coarse meshes of k-points, the list's energies can be several meV off.", "In a separate calculation of its elastic constants at 0 K, a strain lowered the structure's energy, so it came out mechanically unstable. These values are for it undistorted.", "The magnetic order is undecided, since the lowest states are too close to rank with confidence. One of them has a net moment of 1.3 μB per formula unit, and the values are for another. DFT often gives a metal weak moments that the real one lacks, so this one's may not be real.", "This is the lowest state found from 32 collinear starts. The list's distances and energies, per Ru, are from rougher runs with fewer k-points, on the structure relaxed from parallel spins. With the two compared states relaxed and with the full k-points, the best other state lies 3.6 meV per Ru higher. The list leaves out further states, from +4.5 up."]}}